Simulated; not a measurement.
{"formula": "Mn2SiO4", "space_group": "Pnma", "property": "the elastic constants, and the bulk, shear and Young's moduli, in HSE06", "method": {"name": "small strains in HSE06, starting from the crystal as relaxed in HSE06", "program": "dft", "run_in": "HSE06", "as_run": ["The DFT code strained the relaxed crystal in HSE06. Its stresses aren't corrected for its coarse k-mesh, since r²SCAN may not hold this insulator's state."], "in_general": "The crystal is relaxed in HSE06, with D3 dispersion if its ground state is in HSE06+D3 or has layers, chains or molecules, and strained slightly along each independent direction, in its magnetic order. Each cell's atoms are relaxed on a coarse k-mesh, and r²SCAN's change of stress on a fine one corrects for that, except in magnetic, correlated or nearly gapless insulators. The moduli are Hill's means at 0 K. The DFT code relaxes the crystal and each strained cell's atoms, and gives the stresses. Our own scripts combine them and fit the constants."}, "notes": ["The DFT code strained the relaxed crystal in HSE06. Its stresses aren't corrected for its coarse k-mesh, since r²SCAN may not hold this insulator's state."], "values": {"bulk_modulus_in_HSE06_in_GPa": 126, "shear_modulus_in_HSE06_in_GPa": 52, "Young's_modulus_in_HSE06_in_GPa": 136}, "structure": {"cell": {"a": 10.609, "b": 6.261, "c": 4.893}, "sites": [["Mn", "4a", 0, 0, 0], ["Mn", "4c", 0.2189, 0.25, 0.4873], ["Si", "4c", 0.4038, 0.25, 0.9266], ["O", "4c", 0.0466, 0.25, 0.711], ["O", "4c", 0.4062, 0.25, 0.2575], ["O", "8d", 0.1634, 0.5413, 0.2865]], "relaxed_in": "HSE06", "starting_structure": "a measured one from the Crystallography Open Database"}, "notes_on_the_results": {"notes": ["Elastic constants in GPa (atoms relaxed under strains of about 1%, x along a and y in the plane of a and b): C₁₁ = 164, C₁₂ = 89.7, C₁₃ = 82.5, C₂₂ = 209, C₂₃ = 92.4, C₃₃ = 252, C₄₄ = 51.5, C₅₅ = 52.7, C₆₆ = 39.9.", "A polycrystal, by Hill's mean: bulk modulus 126 GPa, shear modulus 51.7 GPa, Young's modulus 136 GPa, Poisson's ratio 0.32."]}, "run_times": {"this_calculation": ["HSE06 relaxation in a fixed cell for the elastic constants, 7 runs (28 atoms, 18 k-points, spin-polarised): from 5.7 min (4 steps) to 20 min (9 steps) on 16 vCPUs, summing to 96 min."]}}